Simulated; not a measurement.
{"formula": "Rb3Sc2TiTe6", "space_group": "C2/m", "property": "magnetic ground state among collinear orders", "method": {"name": "r²SCAN+rVV10", "program": "dft", "known_error": "On insulators without a U in our tests, it told rightly whether a magnet has a net moment or is an antiferromagnet in 124 of 135, missed measured ordered moments by 0.4 μB on average, and gave an order to 9 of 22 that really have none. Its competing phases and elements may have used any of our builds. Put on one zero, their energies agreed within 0.13 meV per atom in nine of ten, but about one magnetic run in fifty ended in another state."}, "notes": ["The moments are spins alone, and a site's is that within a sphere whose radius is about 0.4 of its atom's shortest bond.", "The ground state leaves out spin–orbit coupling, which may narrow its gap.", "Without a U, the gap in r²SCAN+rVV10 of a compound with moments on an open d shell can be several times too narrow.", "The nearest spins form triangles, whose three spins can't all be opposed. So a non-collinear order, which this search leaves out, may be lower."], "caution": "Some of these results are doubtful; see the notes after them.", "values": {"magnetic_order": "antiferromagnetic", "kind_of_order_is_decided_in_this_method": true, "net_moment_μB_per_formula_unit": 0.0, "site_moments_μB": {"Ti": [0.91, -0.91]}, "list_of_orders": [{"order": "the ground state's order (spins opposed in half of the Ti–Ti pairs at 7.37 Å, all at 7.42 Å and none at 8.73 Å)", "energy_meV_per_magnetic_atom": -20}, {"order": "spins opposed in all of the Ti–Ti pairs at 7.37 Å, none at 7.42 Å and all at 8.73 Å", "energy_meV_per_magnetic_atom": -14.6}, {"order": "spins opposed in none of the Ti–Ti pairs at 7.37 Å, none at 7.42 Å and all at 8.73 Å", "energy_meV_per_magnetic_atom": 0.0}, {"order": "parallel spins", "energy_meV_per_magnetic_atom": 0}]}, "structure": {"cell": {"a": 7.386, "b": 12.796, "c": 8.734, "beta": 106.36}, "sites": [["Rb", "2a", 0, 0, 0], ["Rb", "4g", 0, 0.3311, 0], ["Sc", "4h", 0, 0.1667, 0.5], ["Ti", "2d", 0, 0.5, 0.5], ["Te", "4i", 0.2365, 0, 0.6898], ["Te", "8j", 0.2267, 0.3367, 0.6893]], "relaxed_in": "r²SCAN+rVV10", "starting_structure": "a calculated one from the Alexandria database"}, "ground_state": {"method": "r²SCAN+rVV10", "program": "dft", "energy_above_hull_meV_per_atom": 18}, "notes_on_the_results": {"notes": ["By their coarse meshes of k-points, the list's energies can be several meV off.", "Spins are opposed in 2/3 of the Ti–Ti pairs at 7.39 Å and in none at 8.73 Å. The spins form alternating (110) layers, 6.2 Å apart. With its spins parallel, the net moment is 1.00 μB per formula unit, which counts the spin outside the spheres too.", "This is the lowest state found from seven collinear starts. The list's distances and energies, per Ti, are from rougher runs with fewer k-points, on the structure relaxed from parallel spins. With the two compared states relaxed and with the full k-points, this state lies 7.5 meV per Ti below parallel spins. The list leaves out further states, from +5.8 up.", "In its magnetic order, a distortion strains the crystal by up to 0.2% and shifts atoms by up to 0.02 Å, which is averaged out in the structure that is given.", "Its bands and formation energy have no values with spin–orbit coupling, since the further runs for that didn't find the crystal's gap again, even without the coupling.", "The sizes of their spin moments in μB with the coupling, and in brackets without it, are: Ti 0.92 (0.92)."]}}